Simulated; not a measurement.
{"formula": "Pd3CdH", "space_group": "Pm-3m", "property": "Bader charges", "method": {"name": "r²SCAN, with Bader's analysis of the density", "program": "our DFT code", "known_error": "In our tests on over 100 crystals, our DFT code's and VASP's mean charges of an element differed by 0.01 e in the median, and by about 0.3 e at most, in perchlorates, where our DFT code's match a calculation with all the electrons."}, "notes": ["A Bader charge is not an oxidation state: in a salt it's usually smaller, and in an alloy it also counts how the atoms share the space.", "Our own script averages the atoms' charges, and gives any maximum of the density on a bond between two like atoms of a non-metal or metalloid to those atoms.", "Electrons between the atoms, as in an electride, count as an atom's unless the density has a maximum there."], "structure": {"cell": {"a": 4.037}, "sites": [["Pd", "3c", 0, 0.5, 0.5], ["Cd", "1a", 0, 0, 0], ["H", "1b", 0.5, 0.5, 0.5]], "relaxed_in": "r²SCAN", "starting_structure": "a calculated one, made by putting other elements into a structure from the Materials Project or the Crystallography Open Database and relaxing it with the learned potential PET-OMat"}, "values": {"mean_charges_e": {"Pd": -0.15, "Cd": 0.56, "H": -0.1}, "mean_basin_volumes_Å3": {"Pd": 16.0, "Cd": 15.0, "H": 2.9}}, "ground_state": {"method": "r²SCAN", "program": "our DFT code", "energy_above_hull_meV_per_atom": 0, "magnetic_order": "none"}, "run_times": {"this_property": ["Our DFT code, r²SCAN single point with Bader charges (5 atoms, 1,372 k-points): 4 s on 4 vCPUs (AMD EPYC)."]}}